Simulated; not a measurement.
{"property": "adsorption energy", "adsorbate": "SiMe3(NMe2)", "adsorbate_name": "(dimethylamino)trimethylsilane", "adsorbate_formula": "C5H15NSi", "surface": "bare anatase TiO₂(001)", "series": ["Adsorption of SiMe3(NMe2) on bare TiO₂ and SrTiO₃, changing the form and face", "Adsorption of SiMe3(NMe2) on anatase TiO₂(001), changing how the surface is ended"], "definition": "The energy of the slab with one adsorbate, less those of the relaxed clean slab and the free adsorbate, so that a negative one means binding. It has no zero-point, thermal or spin–orbit term.", "method": "Plane-wave PAW DFT, with a dipole correction and Gaussian smearing of 0.01 eV, extrapolated to none. r²SCAN+rVV10 relaxed the slabs at a cutoff of 570 eV with a shifted 2×2 mesh. rev-vdW-DF2, RPBE-D3, HSE06-D3 and ωB97M-V are self-consistent single points on those structures, at 510 eV (570 for ωB97M-V). D3 is the dftd3 library's, with zero damping for RPBE and Becke–Johnson damping for HSE06. The free adsorbate is in a box, at Γ, relaxed from a conformer that the learned potential OrbMol chose. The DFT code's cutoffs are the middle of a smooth edge, and its single points have its search for lower electronic states. The slab's runs have no spin, and that with the adsorbate was tested for a magnetic state.", "slab": "The slab was cut from the bulk crystal, with 4 trilayers, of which the lowest 2 are held. Its back is bare and relaxed. Its cell has 72 O and 36 Ti, and one adsorbate on one side, which is 0.78 per nm².", "search": "The learned potential PET-MAD with D3 and another learned potential proposed poses from 240 starts and 48 further moves. DFT took a few steps in 8 trials, and went on to relax 4. The search was for the whole molecule, and didn't look for its reactions, whose products may lie much lower. Starts were put in contact, so a barrier may lie between the gas and a structure here.", "known_errors": "Against 25 measured energies of small molecules on bare MgO, TiO₂ and ZnO, r²SCAN+rVV10 passed our check. It missed them by 0.12 eV on average (20% of their mean), always binding too strongly, and changes between like cases by 0.08 eV (23%). The other methods' errors in the energies were 9% in rev-vdW-DF2, 17% in RPBE-D3, 24% in HSE06-D3 and 19% in ωB97M-V. None of those adsorbates had Si, so this case counts as unchecked. In 76 adsorptions of molecules on silicon and, less often, its oxide and nitride, mostly weak ones, the mean differences from our values corrected to CCSD(T) were 8% (0.05 eV) for r²SCAN+rVV10, 10% for rev-vdW-DF2, 12% for ωB97M-V, 15% for RPBE-D3 and 17% for HSE06-D3. In 70 random cases, two searches that were at least as thorough as this one differed by over 0.05 eV in five (by up to 1.2 eV, or about 50%), and in a sixth only one of them found a minimum with the molecule whole. So a lower structure is missed in a few per cent or more. In 25 cases, 1.3 to 2 times the area moved the energy by 0.02 eV on average (1%), and 0.19 at most. In 27 cases on nine crystalline faces, a slab half as thick again moved it by 0.01 eV on average (1%) and 0.08 at most, but on rutile TiO₂(110) the thickness moved it by up to 0.3 eV (12%).", "notes": ["This slab is the plain cut, which leaves out any reconstruction of the real clean face. An adsorbate can open its strained Ti–O–Ti bridges.", "Relaxed again without the adsorbate, the slab ended 0.31 eV below its first form in r²SCAN+rVV10, and the energies count from that lower one. The search was then made again on the lowered slab, and its counts are of that second one.", "The energies here count from a higher, metastable form."], "doubts": ["Some of these results are doubtful; see the notes after them."], "adsorption_energy_eV": {"r²SCAN+rVV10": -2.08, "rev-vdW-DF2": -1.77, "RPBE-D3": -1.84, "HSE06-D3": -2.24, "ωB97M-V": -2.14}, "agreement": "The 5 functionals agree on the sign. They span 0.47 eV, or 23% of r²SCAN+rVV10's value.", "log10_of_the_desorption_rate_per_s": {"about": "Only an estimate, which takes the binding energy for the barrier. Its prefactor of 1e16 per second is assumed, and could be off by two or three powers of ten. Each 0.1 eV of error in the energy is about another, and r²SCAN+rVV10 mostly binds too strongly, so the true rate is probably higher, and may lie outside the range. A reaction may come first.", "150 °C": {"r²SCAN+rVV10": -9, "range_over_the_functionals": [-11, -5]}, "300 °C": {"r²SCAN+rVV10": -2, "range_over_the_functionals": [-4, 0]}}, "in_r²SCAN+rVV10": {"geometry": {"about": "A bond here is a distance within 0.4 Å of the sum of two covalent radii, or 0.3 Å with H.", "binding": "Its N is bonded to 1 Ti of the surface.", "bonds_to_the_surface": {"adsorbate N (which had bonds to 2 C and 1 Si) to surface Ti (which had bonds to 4 O)": {"ang": [2.19], "bond_index_ICOBI": [0.44]}}, "height_of_its_lowest_C_over_the_outermost_O_ang": -0.09, "its_most_changed_bonds_free_and_adsorbed_ang": {"Si–N": [[1.735, 1.83]], "C–N": [[1.449, 1.495], [1.449, 1.492]], "Si–C": [[1.869, 1.851], [1.869, 1.858], [1.877, 1.867]]}, "angles_free_and_adsorbed_deg": {"at its bonded N": [[111.6, 120.0, 120.1], [105.3, 109.7, 111.5]]}, "largest_move_in_the_slab_but_for_H_ang": {"Ti": 0.24}, "shortest_distance_to_its_periodic_images_ang": 6.13}, "parts_of_the_energy_eV": {"straining_the_slab": 0.45, "straining_the_adsorbate": 0.34, "between_its_periodic_images_without_the_slab": 0.0, "joining_the_two_in_those_shapes": -2.87}, "rVV10's_term_within_the_whole_eV": -0.58, "bader_charges_e": {"net_on_the_adsorbate's_atoms": 0.16, "at_its_closest_bonds_before_and_after": {"adsorbate N (which had bonds to 2 C and 1 Si)": [-1.51, -1.47], "surface Ti (which had bonds to 4 O)": [2.26, 2.28]}}, "dipole_of_the_free_adsorbate_debye": 0.21, "shift_of_the_vacuum_level_on_adsorption_eV": -1.04, "other_relaxed_structures": [{"binding": "Its N is bonded to 1 Ti of the surface; 1 of its C is bonded to 1 Ti of the surface. Within the slab 1 Ti–O bond opened.", "closest_bonds": ["adsorbate N (which had bonds to 2 C and 1 Si) to surface Ti (which had bonds to 5 O), 2.29 Å", "adsorbate C (which had bonds to 3 H and 1 Si) to surface Ti (which had bonds to 4 O), 2.64 Å"], "energy_from_the_same_zero_eV": -1.61}], "structure": {"about": "In Å, from the slab's nearest atom, with z along the outward normal.", "cell_ang": [[11.325, 0.0, 0.0], [0.0, 11.325, 0.0], [0.0, 0.0, 29.0]], "adsorbate": ["Si 4.73 -1.50 2.74", "C 4.03 -3.08 3.40", "H 3.88 -3.82 2.61", "H 4.74 -3.51 4.12", "H 3.08 -2.95 3.92", "C 6.50 -1.71 2.24", "H 6.64 -2.63 1.65", "H 7.10 -1.83 3.14", "H 6.88 -0.83 1.70", "C 4.67 -0.12 4.00", "H 5.22 -0.46 4.88", "H 3.67 0.15 4.33", "H 5.17 0.78 3.63", "C 4.01 0.38 0.85", "N 3.68 -1.00 1.33", "C 2.28 -1.02 1.85", "H 3.74 1.13 1.60", "H 3.45 0.62 -0.06", "H 5.07 0.45 0.62", "H 1.65 -0.39 1.23", "H 2.24 -0.63 2.87", "H 1.89 -2.04 1.85"], "nearest_atoms_of_the_slab": ["O 0.00 0.00 0.00", "O 7.49 -3.55 -0.12", "Ti 3.74 -2.10 -0.56", "O 7.55 0.21 -0.14", "O 5.72 2.15 -0.98", "Ti 7.50 -1.84 -0.59", "O 1.94 -1.63 -0.95", "O 3.64 -3.77 0.03", "O 5.54 -1.68 -0.87", "O 0.08 -3.36 0.08", "Ti -0.04 -1.70 -0.70", "O 3.67 2.02 -2.66", "O 1.58 2.79 -1.08", "O 0.59 2.56 1.09", "Ti 7.52 1.93 -0.67", "Ti -0.05 1.75 -0.46", "O 3.31 4.53 0.71", "O 3.76 -1.94 -2.52", "Ti 1.90 2.09 -2.92", "Ti 3.75 -5.53 -0.54", "O 1.95 0.11 -3.33", "Ti 5.49 2.05 -2.79", "Ti 1.56 3.95 0.38", "O 9.41 -1.73 -0.97", "Ti 7.53 -5.64 -0.61"]}}, "orbital_levels_from_the_vacuum_eV": {"about": "A thin slab's edges differ from a thick crystal's, and may be those of either face. An empty level within 1.2 eV of the vacuum is left out.", "r²SCAN+rVV10": {"free_adsorbate": {"highest_filled": -4.97}, "clean_slab_on_the_mesh": {"highest_filled": -7.3, "lowest_empty": -4.64}, "with_the_adsorbate_on_the_mesh": {"highest_filled": -6.27, "lowest_empty": -3.61, "shares_of_those_on_the_adsorbate": [0.0, 0.0]}}, "HSE06": {"free_adsorbate": {"highest_filled": -5.67}, "clean_slab_on_the_mesh": {"highest_filled": -8.02, "lowest_empty": -4.21}, "with_the_adsorbate_on_the_mesh": {"highest_filled": -6.99, "lowest_empty": -3.18, "shares_of_those_on_the_adsorbate": [0.0, 0.0]}}}, "notes_on_the_results": {"doubts": ["The clean slab wasn't at its lowest form, and may have lower ones still."]}, "runs_below": "They are those on the slab with its adsorbate, and any that ran out of memory. The references' had like inputs, and are left out with their warnings. The first steps were stopped after six on purpose, which the DFT code can call a failure.", "run_times": ["relaxations with a learned potential, and not DFT, 2 runs (130 atoms): 45 to 53 s each on one shared H100.", "search for poses with the learned potential PET-MAD-S 1.6.0 and D3, 2 runs (130 atoms): 1,287 to 1,607 s each on 16 vCPUs (AMD EPYC, Intel Xeon).", "r²SCAN+rVV10 first steps from several poses in the DFT code, 5 runs (130 atoms): 356 to 1,254 s each on 8 vCPUs (AMD EPYC, Intel Xeon).", "r²SCAN+rVV10 relaxation, 5 runs (130 atoms): 356 to 1,589 s each on 8 vCPUs (AMD EPYC, Intel Xeon).", "r²SCAN+rVV10 single point, 3 runs (130 atoms): 382 to 765 s each on 16 vCPUs (AMD EPYC, Intel Xeon).", "rev-vdW-DF2 and RPBE single points (130 atoms): 210 s on 8 vCPUs (Intel Xeon).", "HSE06 single point (130 atoms): 716 s on 16 vCPUs (AMD EPYC).", "run in the DFT code that needed more memory, 2 runs: 2,549 to 4,210 s each on 16 vCPUs (AMD EPYC, Intel Xeon).", "ωB97M-V single point (130 atoms): 2,595 s on 32 vCPUs (Intel Xeon)."]}